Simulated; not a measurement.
{"title": "Infrared bands of the groups that end hydroxylated MgO(111), with 13.1 bridging OH per nm²", "sort": "a face's ending", "surface": "hydroxylated MgO(111), with 13.1 bridging OH per nm²", "series": [{"series": "faces that are ended with OH", "what_changes": "the surface", "here": "hydroxylated MgO(111), with 13.1 bridging OH per nm²"}], "method": {"structures": "The slab was cut from the bulk crystal, with 3 layers of Mg, of which the lowest is held. Both its outer planes are of OH. r²SCAN+rVV10 in our DFT code relaxed the slab. The periodic cell is 10.28 by 10.28 Å at 120°, with about 10 Å of vacuum along z. For this record each method relaxed all but the 36 held atoms again, in that same cell, by our quasi-Newton optimiser on VASP's forces, to 0.015 eV/Å unless a doubt says otherwise.", "dft": "Plane-wave PAW DFT in VASP 6.6.1, with a cutoff of 520 eV, the Γ point alone, Gaussian smearing of 0.01 eV, a dipole correction, and no spin unless a note says so. A value is r²SCAN+rVV10's unless it names another method.", "vibrations": "Each method's force constants are from central differences of its forces, at ±0.03 Å, or ±0.015 Å for an H on C, N, O, F or another H. Only the atoms whose positions are listed move: the top's ending groups, and usually the atoms that hold them. The others are held in place, and atoms that a translation of the slab relates share their constants.", "bands": "A band gathers nearby modes with one assignment, and gives their summed intensity and their mean wavenumber, weighted by the intensities of r²SCAN+rVV10's modes. Another method's modes, and those with every moving H replaced by D, are matched by overlap, and left out where that is poor. Modes under 300 cm⁻¹ aren't given, nor the slab's own, nor most that are dark because like groups move out of phase. A band's coupling is the kinetic energy that the held neighbours would have as free masses, as a share of its own. It's stated from 4%, where the band is less sure, and the band is left out from 8%, or from 30% for a ligand's own motion. Some that are given still lie among the slab's own phonons, and would mix with them.", "assignments": "Our code makes the assignments, by each bond's share of the potential energy and the bends' kinetic energies. Shares are rough for bends, and for bonds in a ring or a bridge, so a name with a share under half is unsure too. “On” lists a group's bonded neighbours, and a dash says nothing of a bond's order. Symmetric and antisymmetric compare a bridge's bonds to like atoms, and otherwise the like bonds of the atom that is named first. A force constant is the Cartesian one between the bond's two atoms, along the bond, and not a valence one.", "intensities": "An intensity is the usual double-harmonic one, per mole of cells, for only the named directions of the field. The normal one is from the slope of the whole cell's dipole, so it includes the slab's screening, and is that for a field in the vacuum. The in-plane one sums both directions, from PBEsol's Born charges by perturbation theory, with no dipole correction. These are rough on so few k-points, and what their sum misses zero by is taken off the slab's own heavy atoms. ", "anharmonicity": "“With anharmonicity” is an estimate for stretches of H, which takes each bond as a Morse oscillator whose exponent is from DFT's forces at ±0.06 Å, with one exponent for all of a carbon's H. It's rough for hydrogen-bonded groups."}, "known_errors": ["Against 27 measured bands of groups on oxides and nitrides, mostly as powders or films, r²SCAN+rVV10's wavenumbers (with anharmonicity for stretches of H, and otherwise harmonic) are a median 1.5% off, or 27 cm⁻¹, with 11 too high. 25 are within 6%, and the worst is 9% off. Of 24 differences of 20 cm⁻¹ or more between like bands, 19 have the right sign, and their median error is 60%. 2 more measured bands couldn't be matched with a calculated one. 1 hadn't finished, and couldn't turn the verdict. That missed our marks, which were a median of 2.5%, nine in ten within 6%, four signs in five, and differences to 50%.", "Intensities weren't checked on surfaces. In 21 measured bands of 8 small gases, r²SCAN+rVV10's are a median 18% off, and lie between 0.7 and 1.6 times the measured ones, which are themselves unsure by 10 to 20%.", "On 10 structures, letting one more shell of atoms move moved the bands above 1200 cm⁻¹ by a median of under 0.1% (at most 0.9%), and moved or split the lower ones by a median 0.7% (at most 7.4%). The former's intensities of over 10 km/mol changed by a median of under 1% (at most 87%).", "On 10 structures, a cutoff of 800 eV with finer grids (or on a metal a finer k-mesh and semicore shells) moved the bands above 1200 cm⁻¹ by a median 0.4% (at most 0.9%), and moved or split the lower ones by a median 0.2% (at most 2.1%). The former's intensities of over 10 km/mol changed by a median 3% (at most 25%).", "Wavenumbers are unscaled, and are for this one structure at rest, with its periodic images moving in phase. Overtones, Fermi resonances, line widths, temperature, other conformers and sites, and coupling to groups that are held are all left out."], "on_this_surface": {"moving_atoms": "H₁₂O₁₂", "modes_given": "12 of 72", "bands": [{"assignment": "O–H stretch of OH on three Mg", "at": "O85 O86 O87 O88 O89 O90 O91 O92 O93 O94 O95 O96", "modes": 12, "harmonic_per_cm": {"r²SCAN+rVV10": 3906, "rev-vdW-DF2": 3781, "PBEsol": 3825}, "range_per_cm": [3900, 3906], "with_anharmonicity_per_cm": 3718, "harmonic_with_D_per_cm": 2844, "normal_intensity_km_per_mol": {"r²SCAN+rVV10": 27, "rev-vdW-DF2": 18, "PBEsol": 27}, "in_plane_intensity_km_per_mol": {"PBEsol": 0.0}, "bond_Å": {"r²SCAN+rVV10": 0.954, "rev-vdW-DF2": 0.964, "PBEsol": 0.963}, "force_constant_eV_per_Å2": 52.6}], "strongest_left_out_for_their_coupling": ["antisymmetric Mg–O stretch of OH on three Mg", "symmetric Mg–O stretch of OH on three Mg"], "agreement": "rev-vdW-DF2's wavenumbers lie a mean 3.2% below r²SCAN+rVV10's. PBEsol's wavenumbers lie a mean 2.1% below r²SCAN+rVV10's.", "positions_Å": "O85 -1.71 5.93 12.68; O86 -1.71 8.90 12.68; O87 -4.28 10.38 12.68; O88 0.85 4.45 12.68; O89 0.85 7.41 12.68; O90 -1.71 11.86 12.68; O91 -1.71 14.83 12.68; O92 3.42 8.90 12.68; O93 0.85 10.38 12.68; O94 0.86 13.35 12.68; O95 -4.28 7.41 12.68; O96 3.42 11.86 12.68; H97 -1.72 5.93 13.64; H98 -1.71 8.90 13.64; H99 -4.29 10.38 13.64; H100 0.85 4.45 13.64; H101 0.85 7.42 13.64; H102 -1.71 11.86 13.64; H103 -1.71 14.83 13.64; H104 3.41 8.90 13.64; H105 0.85 10.38 13.64; H106 0.85 13.34 13.64; H107 -4.28 7.41 13.64; H108 3.42 11.86 13.64"}, "run_times": ["r²SCAN+rVV10 relaxation in VASP, after a rough warm-up in PBEsol (108 atoms): 425 s on 16 vCPUs (AMD EPYC).", "r²SCAN+rVV10 force constants and dipole derivatives by finite differences in VASP, after a rough warm-up in PBEsol (108 atoms): 3,141 s on 16 vCPUs (AMD EPYC).", "rev-vdW-DF2 relaxation in VASP, after a rough warm-up in PBEsol (108 atoms): 379 s on 16 vCPUs (AMD EPYC).", "rev-vdW-DF2 force constants and dipole derivatives by finite differences in VASP, after a rough warm-up in PBEsol (108 atoms): 1,403 s on 16 vCPUs (AMD EPYC).", "PBEsol relaxation in VASP, after a rough warm-up in PBEsol (108 atoms): 283 s on 16 vCPUs (AMD EPYC).", "PBEsol force constants and dipole derivatives by finite differences in VASP, after a rough warm-up in PBEsol (108 atoms): 651 s on 16 vCPUs (AMD EPYC).", "PBEsol Born charges by perturbation theory in VASP, after a rough warm-up in PBEsol (108 atoms): 1,295 s on 16 vCPUs (AMD EPYC)."]}